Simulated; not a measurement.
{"formula": "Cr4Rh4Ir5", "space_group": "I4/m", "property": "electric field gradients and quadrupole couplings", "method": {"name": "r²SCAN", "program": "dft", "known_error": "These runs use the DFT code's usual PAW data, as the ground state did."}, "notes": ["The gradients are for atoms at rest. Vzz is the tensor's principal value of largest size. A coupling is the size of eQVzz/h, for the isotope's tabulated quadrupole moment Q (Stone, IAEA, INDC(NDS)-0833, 2021). A site's number counts its element's sites in the structure's order.", "Spin–orbit coupling is left out, which can move the gradients at and beside Ir. In our tests it moved some heavy elements' by next to nothing, and Bi's in Bi₂Se₃ by over half.", "The gradients are those of the magnetic state, whose order, uneven filling of the orbitals or slight distortion can give a site a gradient or an asymmetry that the structure's symmetry forbids. Where it makes a site's atoms differ, the largest is given. An NQR line leaves out the hyperfine field of that order, which would split it.", "The remaining notes are on the crystal's structure and ground state.", "r²SCAN puts the magnetic metals Cr, Fe and Co too low in energy beside many of their compounds, so one that has been made can seem unstable, most of all where that element is among its competing phases.", "r²SCAN can give a metal moments that are too large, or that the real one lacks, and can choose the wrong order."], "caution": "Some of these results are doubtful; see the notes after them.", "structure": {"cell": {"a": 9.681, "c": 3.8}, "sites": [["Cr", "8h", 0.1501, 0.2274, 0], ["Rh", "8h", 0.0809, 0.6158, 0], ["Ir", "2a", 0, 0, 0], ["Ir", "8h", 0.3068, 0.4583, 0]], "relaxed_in": "r²SCAN", "starting_structure": "a calculated one from the Alexandria database"}, "values": {"sites": {"Cr": {"Vzz_1e21_V_per_m2": -0.67, "asymmetry": 0.82, "isotope": "53Cr", "quadrupole_coupling_size_MHz": 2.43, "highest_NQR_line_MHz": 1.34}, "Rh": {"Vzz_1e21_V_per_m2": 1.52, "asymmetry": 0.23}, "Ir1": {"Vzz_1e21_V_per_m2": -4.36, "asymmetry": 0.0, "Vzz_axis": "along c", "isotope": "191Ir", "quadrupole_coupling_size_MHz": 86.1, "highest_NQR_line_MHz": 43.1}, "Ir2": {"Vzz_1e21_V_per_m2": 4.54, "asymmetry": 0.72, "Vzz_axis": "at right angles to c", "isotope": "191Ir", "quadrupole_coupling_size_MHz": 89.6, "highest_NQR_line_MHz": 48.5}}}, "ground_state": {"method": "r²SCAN", "program": "dft", "energy_above_hull_meV_per_atom": 20, "magnetic_order": "antiferromagnetic"}, "notes_on_the_results": {"notes": ["At Ir2, a coarser mesh of k-points changes the gradient by 8%.", "By Löwdin's projections in the DFT code, Ir1's d orbitals hold 7.89 electrons, and dxy + dx²−y² − (dxz + dyz)/2 − dz² is +0.05, with z along the axis of Vzz; Ir2's d orbitals hold 7.88 electrons, and dxy + dx²−y² − (dxz + dyz)/2 − dz² is 0.00, with z along the axis of Vzz. These counts move charge from anions to cations, so they compare only between sites with like neighbours, and to about 0.03 electron. A positive imbalance makes Vzz more positive, but uneven p orbitals, which aren't counted, often outweigh it.", "The gradient at Ir1 and Ir2 is less sure than the known error says.", "At Cr and Rh, a coarser mesh of k-points may change the gradient by up to a quarter, or by 0.04 × 10²¹ V/m² where it is small.", "Where the asymmetry is near 1, Vzz's sign and axis say little."]}, "run_times": {"this_property": ["r²SCAN single point with electric field gradients (26 atoms, 288 k-points, spin-polarised): 1.9 min on 16 vCPUs (Intel Xeon).", "r²SCAN single point with electric field gradients on a coarser k-mesh as a check (26 atoms, 144 k-points, spin-polarised): 50 s on 16 vCPUs (Intel Xeon).", "r²SCAN single point (26 atoms, 252 k-points, spin-polarised): 90 s on 16 vCPUs (Intel Xeon).", "Together these used 68 vCPU-minutes."]}}